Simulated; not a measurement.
{"formula": "AcMn2SnO6", "space_group": "P1", "property": "relaxed structure and formation energy", "method": {"name": "r²SCAN+U (U = 1.7 eV on Mn)", "program": "dft", "known_error": "On oxides and halides with a U in our tests, it missed measured formation enthalpies by 0.03 eV per atom and volumes by 1% on average."}, "notes": ["A learned potential took the relaxation's first steps, and DFT finished it. No distortion of lower symmetry was looked for, except any that an order of spins or orbitals brings, so the crystal may be unstable against one.", "The values with spin–orbit coupling rest on a further run, with no atom moved and the spins started along c. All the others leave it out.", "The hull is built from a list of measured and predicted phases of these elements, in the same method. Most of those were relaxed by a learned potential and then loosely by DFT, which in a few left the potential's cell as it was.", "The energies of the metals with a U, and of O₂, F₂ and Cl₂, each have a shift that is fitted to measured formation enthalpies.", "A label such as Mn1 counts that element's sites, in the structure's order.", "Our list of phases has no other structure of this formula, so none was compared.", "Actinium has no stable isotope, so this crystal is radioactive.", "Its gap is called direct or indirect in the zone of the magnetic cell, which is twice as large as the crystal's primitive cell and folds its bands.", "In our tests on oxides, the gap in r²SCAN with a U missed measured ones by 0.5 eV on average, and was about as often too wide as too narrow.", "r²SCAN+U can choose the wrong magnetic order, or give one to a crystal that really has none."], "caution": "Some of these results are doubtful; see the notes after them.", "values": {"formation_energy_eV_per_atom": -2.408, "energy_above_hull_meV_per_atom": 93, "band_gap_eV": 1.44, "gap_is_direct": false, "least_direct_gap_eV": 1.52, "density_g_per_cm3": 7.08, "volume_Å3_per_atom": 12.94, "magnetic_order": "antiferromagnetic", "kind_of_order_is_decided_in_this_method": true, "net_moment_μB_per_formula_unit": 0.0, "formation_energy_with_spin_orbit_eV_per_atom": -2.404, "band_gap_with_spin_orbit_eV": 1.43, "dimensions_of_bonding": 3, "is_polar": true, "nearest_neighbours_Å": {"Mn–O": 1.9, "Sn–O": 2.03, "Ac–O": 2.43}, "neighbours": {"Mn1": "6 O at 1.90 to 2.36 Å [MnO₆ octahedron, uneven bonds, angles 76 to 102°]", "Mn2": "6 O at 2.07 to 2.36 Å [MnO₆ octahedron, uneven bonds, angles 71 to 103°]", "Ac": "7 O at 2.43 to 3.07 Å [3 more O at 3.20 to 3.30 Å]", "Sn": "6 O at 2.03 to 2.14 Å [SnO₆ octahedron, angles 74 to 105°]", "O1 and O5": "2 Mn at 2.01 to 2.14 Å, 1 Sn at 2.10 to 2.13 Å and 1 Ac at 2.66 to 2.80 Å", "O2, O3 and O6": "2 Mn (1 at 1.90 to 2.07 and 1 at 2.33 to 2.36 Å), 1 Sn at 2.03 to 2.14 Å and 1 Ac at 2.44 to 2.64 Å", "O4": "1 Sn at 2.09 Å, 2 Mn at 2.14 and 2.21 Å and 2 Ac at 2.43 and 3.07 Å"}, "shortest_distances_of_other_pairs_Å": {"Mn–Sn": 3.12, "Mn–Ac": 3.32, "Ac–Sn": 3.69, "Mn–Mn": 3.77}, "lowest_mixture_of_other_formulas": [{"formula": "AcMnO3", "space_group": "R-3c", "share_of_atoms": 0.5, "formation_energy_eV_per_atom": -3.02, "structure_is_by_analogy": true}, {"formula": "Mn2SnO4", "space_group": "Imma", "share_of_atoms": 0.35, "formation_energy_eV_per_atom": -1.989, "structure_is_from": "the Materials Project"}, {"formula": "SnO2", "space_group": "P4_2/mnm", "share_of_atoms": 0.15, "formation_energy_eV_per_atom": -1.968, "structure_is_from": "the Materials Project"}], "energy_above_that_mixture_meV_per_atom": 93}, "structure": {"cell": {"a": 5.395, "b": 5.483, "c": 5.827, "alpha": 62.27, "beta": 89.67, "gamma": 61.85}, "sites": [["Mn", "1a", 0, 0, 0], ["Mn", "1a", 0.4945, 0.0245, 0.449], ["Ac", "1a", 0.2298, 0.5427, 0.6704], ["Sn", "1a", 0.7014, 0.6059, 0.0771], ["O", "1a", 0.0939, 0.1458, 0.2339], ["O", "1a", 0.2879, 0.0231, 0.8013], ["O", "1a", 0.43, 0.4829, 0.274], ["O", "1a", 0.684, 0.5121, 0.7714], ["O", "1a", 0.7888, 0.8279, 0.2505], ["O", "1a", 0.8467, 0.8903, 0.7965]], "relaxed_in": "r²SCAN+U (U = 1.7 eV on Mn)", "before_relaxation": {"source": "a calculated one from the Alexandria database", "space_group": "P1", "cell": {"a": 5.463, "b": 5.554, "c": 5.902, "alpha": 62.14, "beta": 89.59, "gamma": 61.82}, "sites": [["Mn", "1a", 0, 0, 0], ["Mn", "1a", 0.4933, 0.0251, 0.451], ["Ac", "1a", 0.2266, 0.5467, 0.6654], ["Sn", "1a", 0.6999, 0.6058, 0.0778], ["O", "1a", 0.0927, 0.1433, 0.2377], ["O", "1a", 0.2878, 0.0294, 0.7993], ["O", "1a", 0.4254, 0.4876, 0.2756], ["O", "1a", 0.677, 0.5108, 0.7738], ["O", "1a", 0.7885, 0.8264, 0.2528], ["O", "1a", 0.8495, 0.8842, 0.7962]]}}, "notes_on_the_results": {"notes": ["Through its 6 O, Mn1 shares a face with 1 Ac, edges with 1 Ac and 3 Sn, and corners with 6 Mn (Mn–O–Mn 130 to 157°) and 2 Ac. Through its 6 O, Mn2 shares faces with 1 Ac and 1 Sn, edges with 2 Ac, and corners with 6 Mn (Mn–O–Mn 130 to 157°) and 3 Sn. Through its 7 O, Ac shares faces with 2 Mn, edges with 3 Mn and 1 Sn, and corners with 2 Mn, 2 Ac and 5 Sn. Through its 6 O, Sn shares a face with 1 Mn, edges with 3 Mn and 1 Ac, and corners with 3 Mn and 5 Ac.", "The formation energy is relative to Mn's fitted energy, fcc Ac, grey Sn and O₂'s fitted energy.", "Occupations of the d shells' natural orbitals, out of 1 for each spin, with U = 1.7 eV on Mn: Mn1, majority 1.00, 0.99 × 2, 0.98, 0.51 and minority 0.23, 0.15, 0.08, 0.07, 0.06; Mn2, majority 0.99 × 3, 0.97 × 2 and minority 0.10, 0.08, 0.04, 0.03 × 2.", "The electrons with a U may settle in several states, and this is the lowest that a search found in this cell."]}, "run_times": {"relaxation_and_ground_state": ["The learned potential PET-OMat, first guess at the structure, which DFT may not use (10 atoms): 10 s on 4 vCPUs (Intel Xeon).", "r²SCAN+U single point, 9 runs (spin-polarised): from 77 s to 2.0 min (both of those: 10 atoms, 80 k-points) on 4 vCPUs (Intel Xeon), summing to 14 min.", "r²SCAN+U single point, 22 runs (spin-polarised): from 25 s (20 atoms, 72 k-points, light settings) to 3.6 min (20 atoms, 196 k-points) on 16 vCPUs, summing to 26 min.", "r²SCAN+U search for the lowest filling of the orbitals, 2 runs (spin-polarised, light settings): 41 s (10 atoms, 3×3×3 k-mesh) and 47 s (20 atoms, 12 k-points) on 4 vCPUs (Intel Xeon).", "r²SCAN+U relaxation, 3 runs (spin-polarised): from 59 s (10 atoms, 80 k-points, 8 steps) to 21 min (20 atoms, 196 k-points, 6 steps) on 16 vCPUs, summing to 26 min.", "r²SCAN+U single point with band energies, 3 runs (20 atoms, spin-polarised): from 51 s (24 k-points, bands at 15 k-points) to 4.0 min (196 k-points, bands at 68 k-points) on 16 vCPUs (Intel Xeon), summing to 8.0 min.", "r²SCAN+U+SOC single point with band energies (20 atoms, 24 k-points, bands at 15 k-points): 2.8 min on 16 vCPUs (Intel Xeon).", "Together these used 18 vCPU-hours."]}}